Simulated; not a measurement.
{"formula": "Y4MgAg2Zn", "space_group": "R-3m", "property": "surface energy and work function", "of": {"face": "(0 0 0 1)", "termination": "half a plane of Mg, with Y at 1.21 Å beneath it as cut"}, "method": {"name": "r²SCAN on a slab", "program": "dft", "known_error": "In our r²SCAN tests, work functions were 0.2 eV too low on average and up to 0.7 (37 faces of 16 crystals), and five elements' mean surface energies within 21% of measurement; compounds' are untested."}, "notes": ["The surface stress is rough: in our test on one face of a metal, it went from 0.8 to 1.9 N/m with the mesh and the thickness.", "The cut leaves half of one plane on each side, and a face that ends in a whole plane can have very different values.", "The cut breaks 17.3 Y–Mg (3.22 to 3.31 Å), 12.9 Mg–Ag (3.55 Å) and 8.6 Y–Ag (3.14 Å) bonds per nm², for the two new faces together.", "The slab is bare and stoichiometric. A learned potential (PET-OMat) chose its cut and starting positions, from which r²SCAN relaxed it. A reconstruction may have been missed, and no other thickness was tried."], "structure": {"cell": {"a": 5.173, "c": 25.323}, "sites": [["Y", "6c", 0, 0, 0.1307], ["Y", "6c", 0, 0, 0.3812], ["Mg", "3a", 0, 0, 0], ["Ag", "6c", 0, 0, 0.2574], ["Zn", "3b", 0, 0, 0.5]], "relaxed_in": "r²SCAN", "starting_structure": "a calculated one from the Alexandria database", "slab": {"atoms": 32, "thickness_A": 16.9, "surface_cell": {"a": 5.17, "b": 8.96, "gamma": 90.0}}}, "values": {"surface_energy_J_per_m2": 1.15, "work_function_eV": 3.14, "tensile_surface_stress_averaged_over_directions_N_per_m": 1.6, "outer_atoms_move_out_from_slab_middle_A": {"Mg": -0.08}}, "ground_state": {"method": "r²SCAN", "program": "dft", "energy_above_hull_meV_per_atom": 25, "magnetic_order": "none"}, "notes_on_the_results": {"notes": ["Another cut of this face gives 1.12 J/m², as the mean of its two sides."]}, "run_times": {"this_property": ["The learned potential PET-OMat, first guess at the structure, which DFT may not use (8 atoms): 9 s on 4 vCPUs (Intel Xeon).", "The learned potential PET-OMat, screening and relaxations of candidate slabs, 3 runs (at most 112 atoms): from 34 s (1 face) to 3.1 min (14 faces) on 16 vCPUs (AMD EPYC), summing to 4.5 min.", "r²SCAN relaxation in a fixed cell, 5 runs (cell with vacuum): from 10 s (16 atoms, 49 k-points, 4 steps) to 2.5 min (24 atoms, 49 k-points, 5 steps) on 16 vCPUs, summing to 7.0 min.", "r²SCAN single point, 9 runs: from 15 s (16 atoms, 121 k-points, cell with vacuum) to 2.0 min (16 atoms, 616 k-points) on 16 vCPUs, summing to 8.8 min.", "r²SCAN single point (8 atoms, 968 k-points): 2.1 min on 4 vCPUs (Intel Xeon).", "Together these used 5.6 vCPU-hours.", "These runs were for 5 cuts of its faces together."]}}